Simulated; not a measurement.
{"formula": "Ag2HfF6", "space_group": "P-62m", "property": "point defect", "of": {"defect": "Ag on Hf's site"}, "method": {"name": "r²SCAN supercell at one k-point, searched from several starting structures in PBEsol, corrected for its size, and set against HSE06's band edges", "program": "VASP 6.6.1, with our DFT code for the band edges and the permittivity, and pydefect 0.10.1 for the correction"}, "notes": ["Charges from +1 to −3 were calculated, in a supercell of 81 atoms whose images lie 10.2 Å apart. There, at one mean-value k-point, away from Γ, VASP relaxed 19 defect structures with PBEsol, and then, with r²SCAN, the best at each charge that the defect held. A relaxation stops, often at its first step in the second functional, once it is predicted to gain under 4 meV more in the first or 8 meV in the second, and that gain is counted. One that runs out of steps may have up to 50 meV left. The size correction (after Kumagai and Oba) uses a static permittivity of 7.4 to 13.4 by axis.", "The band edges are HSE06's, by our DFT code, 4.6 eV apart. Aligned by the mean electrostatic potential, HSE06's valence-band top lies 1.08 eV below r²SCAN's, and its conduction-band bottom 0.55 eV above r²SCAN's, whose gap is 2.93 eV with the supercell's settings. These values leave out spin–orbit coupling, which narrows the ground state's gap by 0.21 eV. Unless it is said below, a deep level stays put while those edges move, so its depth changes by that edge's shift.", "Each charge's spin was chosen at a k-point that splits degenerate levels, and in PBEsol unless another came close there, so a higher one may be the true one. Only the nearest neighbours are listed, so longer bonds may be left out.", "The remaining notes are on the crystal's structure and ground state.", "r²SCAN puts Cu's and Ag's filled d levels too high, so such a compound's gap is typically 1 to 2 eV too narrow, and can close.", "With spin–orbit coupling a gap in r²SCAN is usually too narrow, so it needn't be nearer the real one than the gap without."], "caution": "Some of these results are doubtful; see the notes after them.", "structure": {"cell": {"a": 6.143, "c": 3.411}, "sites": [["Ag", "2c", "1/3", "2/3", 0], ["Hf", "1b", 0, 0, 0.5], ["F", "3f", 0.2279, 0, 0], ["F", "3g", 0.664, 0, 0.5]], "relaxed_in": "r²SCAN", "starting_structure": "a calculated one, made by putting other elements into a structure from the Materials Project or the Crystallography Open Database and relaxing it with the learned potential PET-OMat"}, "values": {"stable_charges": null, "transition_levels": null}, "ground_state": {"method": "r²SCAN", "program": "our DFT code", "energy_above_hull_meV_per_atom": 15, "magnetic_order": "none"}, "notes_on_the_results": {"notes": ["The defect's levels aren't settled, since at a charge of −1 a run didn't finish or didn't settle.", "The study goes on without counting those runs of the defect, so none of the numbers below is settled. As the Fermi level rises through the gap, the defect's charge goes from 0 to −2, then −3. (0/−2) isn't settled: it comes out 1.19 eV above the valence-band top and 3.37 eV below the conduction-band bottom, but would move towards the trapped hole's level by as much as that one is too deep, divided by its change of charge. The crossing (0/−3) doesn't depend on that, and lies 1.92 eV above the valence-band top. (−2/−3) lies 3.38 eV above the valence-band top and 1.19 eV below the conduction-band bottom: its hole traps itself on a single Ag (one with 9 F neighbours). That comes from the closed shell's own orbital, counted from the band edge, which avoids the self-interaction that spreads such a carrier. This level moves with that edge, so HSE06's shift is no part of its depth.", "At a charge of −3, it has 9 F at 2.53 Å, where Hf had 9 F at 2.06 to 2.21 Å. At a charge of 0, with three unpaired electrons, it has 9 F at 2.29 to 2.71 Å, where Hf had 9 F at 2.06 to 2.21 Å. At a charge of −2 the defect has the trapped hole. 81% of its orbital is on one Ag, with 8% on one F nearby. The Ag's 9 bonds to F, of 2.53 Å, change by between −0.40 and +0.11 Å. The Ag moves 0.27 Å relative to those neighbours.", "Formation energy, not settled: −0.92 eV with the Fermi level in mid-gap (1.26 eV at the valence-band top and −6.67 eV at the conduction-band bottom), under the conditions of growth that favour the defect most, with chemical potentials, counted from the elements at 0 K, of −0.59 eV for Ag and −13.69 eV for Hf, in equilibrium with solid AgF from our own calculations, solid Ag₇Hf₆F₃₁ (structure by analogy) and solid Ag₃F₄ (structure by analogy). Under the conditions that favour it least, it costs 0.84 eV more. Where the energy is below zero, the defect would form until it had moved the Fermi level. These energies put the crystal 7 meV per atom above its competing phases of other formulas, which is within the functional's error, so it is taken as level with them, which narrows the chemical potentials' range or fixes them.", "At a charge of 0 the defect can capture an electron from the conduction-band bottom, which frees 3.18 eV. Its luminescence isn't settled, since its levels aren't, so these numbers are only for information. The atoms then move, by 8.9 amu^½ Å in mass-weighted distance, and give 0.46 eV to phonons, so the emission peaks at 2.73 eV. Of that relaxation, 0.35 eV is the correction for the cell's size, mostly for the ions' polarisation beyond it. The motion and its forces are only those within the cell. By the forces that set off that motion, the phonons' mean energy is 34 meV, and so the Huang–Rhys factor is 13. That makes the band 0.29 eV wide at half its height in the cold, and 0.39 eV at 300 K. The two states' parabolas cross 4.1 eV up, which is the classical barrier to capture without light. Any error in HSE06's gap passes into these energies. This capture is at the level (0/−1), 1.39 eV above the valence-band top and 3.18 eV below the conduction-band bottom. That isn't among the levels above, since the state at a charge of −1 misses being stable by 0.19 eV where it comes nearest. In that state, with two unpaired electrons and 47% of the atoms' spin on five Ag and two F, it has 9 F at 2.38 to 2.61 Å, where Hf had 9 F at 2.06 to 2.21 Å.", "At a charge of −1 at least one starting structure didn't settle, or rearranged the whole cell, and is left out. Where Ag has a partly filled d or f shell, its levels are less sure, since r²SCAN misplaces such a shell. The spin isn't settled, since with one unpaired electron the charge of 0 lies only about 0.04 eV higher than with three. At a charge of +1, r²SCAN's own state would be stable. It is left out, since this method can't put a further hole's energy on the same footing as the trapped first one's, so the defect may well turn positive.", "These further numbers aren't settled. A state at a charge of +1 isn't counted, since this method can't put a further, loosely held hole on the same footing as the trapped first one. If it is counted, then by r²SCAN's own states, at +1, 0, −1, −2 and −3, without the trapped one, (+1/0) lies 0.93 eV above the valence-band top.", "The remaining notes are on the crystal's structure and ground state.", "The crystal lies 15 meV per atom above another structure of this formula, one built by analogy with a form of K₂HfF₆, in space group C2/c."], "on_the_method": {"known_error": "This sort of defect wasn't checked systematically, but donors' levels deeper than 0.1 eV were 0.4 eV from measured ones on average, and anion vacancies' 0.6 eV; formation energies were 0.5 eV off for Schottky and Frenkel pairs, nearly all in halides, and a like calculation of neutral oxygen vacancies was 0.8 eV off."}}, "run_times": {"this_property": ["Our DFT code, r²SCAN single point (9 atoms, 112 k-points): 7 s on 4 vCPUs (Intel Xeon 6975P-C).", "Our DFT code, HSE06 single point with band energies (9 atoms, 54 k-points, bands at 1 k-point): 14 s on 16 vCPUs (AMD EPYC).", "Our DFT code, r²SCAN single point with band energies (9 atoms, 225 k-points, bands at 4 k-points): 7 s on 4 vCPUs (Intel Xeon 6975P-C).", "Our DFT code, r²SCAN DFPT Γ-point phonons, permittivity and Born charges with their ground state (9 atoms, 112 k-points, further k-points of its own for the field's response): 44 s on 4 vCPUs (AMD EPYC).", "pydefect, finite-size charge corrections, 28 runs: 2 to 5 s each on 4 vCPUs, summing to 69 s.", "Its runs, timed or not, include those on the perfect crystal, and any on an element, but not those behind its hull of competing phases."]}}